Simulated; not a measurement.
{"formula": "YFe4In", "space_group": "F-43m", "property": "plasma frequency and Fermi velocity", "method": {"name": "r²SCAN", "program": "The DFT code and BoltzTraP2 26.3.1", "known_error": "In our tests on 28 metals, its plasma frequencies missed the measured ones by 13% in the median and were mostly too high, most of all in the magnets Fe and FeSn, at 1.7 and 2.6 times the measured."}, "notes": ["BoltzTraP2 interpolated the bands from 455 irreducible k-points. The sums over the Fermi surface are at 300 K, without spin–orbit coupling. The plasma frequency is Drude's, unscreened. All electrons are taken to have one mean free path λ, which isn't calculated. Correlations that make electrons heavier are left out.", "These are the figures of the magnetic order that is given, and can change much with that order.", "The remaining notes are on the crystal's structure and ground state.", "r²SCAN puts the magnetic metals Cr, Fe and Co too low in energy beside many of their compounds, so one that has been made can seem unstable, most of all where that element is among its competing phases.", "r²SCAN can give a metal moments that are too large, or that the real one lacks, and can choose the wrong order."], "values": {"plasma_frequency_eV": 2.02, "rms_fermi_velocity_1e5_m_per_s": 2.64, "resistivity_times_mean_free_path_1e-16_ohm_m2": 39.6, "spin_polarisation_of_current_percent": 74}, "structure": {"cell": {"a": 7.255}, "sites": [["Y", "4a", 0, 0, 0], ["Fe", "16e", 0.6251, 0.6251, 0.6251], ["In", "4c", 0.25, 0.25, 0.25]], "relaxed_in": "r²SCAN", "starting_structure": "a calculated one from the Alexandria database"}, "ground_state": {"method": "r²SCAN", "program": "dft", "energy_above_hull_meV_per_atom": 180, "magnetic_order": "ferromagnetic"}, "notes_on_the_results": {"notes": ["The mean plasma frequency is 1.88 eV for the majority spin and 0.73 eV for the minority spin, which add in squares. In these sums the two spins have 0.17 and 0.18 states per eV and atom, with root-mean-square velocities of 3.53 and 1.33 × 10⁵ m/s. With one relaxation time, the current's spin polarisation is 74%, in favour of the majority spin."]}, "run_times": {"this_property": ["r²SCAN single point with band energies, 2 runs (6 atoms, 1,024 k-points, spin-polarised): 44 s (bands at 35 k-points) and 61 s (bands at 84 k-points) on 4 vCPUs (Intel Xeon).", "r²SCAN single point with band energies, 5 runs (6 atoms, 1,024 k-points, spin-polarised): from 17 s (bands at 195 k-points) to 48 s (bands at 320 k-points) on 16 vCPUs, summing to 2.3 min.", "BoltzTraP2, band interpolation and Boltzmann transport, 4 runs (6 atoms, 9 bands): from 9 s (84 irreducible k-points) to 16 s (195 irreducible k-points) on 4 vCPUs (AMD EPYC), summing to 50 s.", "Together these used 48 vCPU-minutes."]}}